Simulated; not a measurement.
{"material": "amorphous SiO₂/largely crystalline HfO₂ with an oxide layer of 75% Ta and 25% Mg", "family": "dipole layers between amorphous silica and largely crystalline hafnia", "design": {"dopant": "Mg", "codopant": "Ta", "share": 75}, "added_cations_1e14_per_cm2": {"Mg": 1.81, "Ta": 5.44}, "method": "Learned potentials made this structure. NEP89 quenched the two films, and PET-MAD relaxed them, and then, with every mass set to 25 u, melted the middle of the stack at 5000 K, held it at 3200 K for 4.5 ps, cooled it to 1400 K in 9 ps and then to 100 K, and relaxed it. r²SCAN at 500 eV (PAW, Γ point, dipole correction) then relaxed it for up to 12 steps, towards 0.12 eV/Å. Atoms tagged 0 stayed where the potentials put them, and those tagged 2 moved as one body. The undoped stacks' and crystalline oxides' values were calculated beforehand in the DFT code, with the same PAW files. A threshold shift is the vacuum step of a blank, which is the same stack with a layer of HfO₂, less this stack's.", "check_against_measurements": "This method missed its check: for six elements, differences between mean shifts were 0.32 V off, where 0.25 was allowed and predicting no change gives 0.44. That supports a large change's direction, and not its size. The other quantities are unchecked.", "limits": "There is no silicon channel, gate metal or fixed charge, and the layer was put at the interface by hand. The potentials have no explicit long-range electrostatics. PET-MAD's energies favour large dipoles more than r²SCAN's do, so it probably exaggerates differences between layers. The slab's free faces can set its gap. The melt's height is fixed by an assumed volume for each oxide, which the added thickness mostly repeats.", "note": "This is one small glass. Its step scatters from glass to glass by 0.6 to 1.2 V, depending on the layer, so only the mean of many is a prediction. A state's shares are as the DFT code divides it among the atoms, and another division would give other shares.", "zero_of_the_shifts": "The blank only adds HfO₂ to HfO₂, which should shift nothing, yet its vacuum step lies 0.26 ± 0.05 V from that of the stack with no layer, for an unknown cause. So the zero of these shifts is unsure by about that much, and those from the blank were mostly more negative than the measured ones. This layer's mean shift is negative from the blank and positive from the stack with no layer, so the calculation doesn't show which way it moves a threshold.", "threshold_shift_of_all_cells_V": {"mean": -0.148, "standard_error": 0.067, "cells": 127, "mean_from_the_stack_with_no_layer": 0.116}, "r2SCAN": {"vacuum_step_hafnia_less_silica_eV": -0.424, "slab_gap_eV": 3.764, "highest_filled_state_shares": {"Si": 0.0, "O": 0.95, "Hf": 0.05, "Ta": 0.0, "Mg": 0.0}, "lowest_empty_state_shares": {"Si": 0.0, "O": 0.36, "Hf": 0.04, "Ta": 0.6, "Mg": 0.0}, "threshold_shift_V": -1.049, "largest_force_left_eV_per_angstrom": 0.098, "dopants": {"Mg": {"effective_coordination_number": 4.36, "oxygen_bond_angstrom": 2.042, "share_of_its_oxygens_on_Si": 0.0, "share_of_its_oxygens_on_Hf": 0.78}, "Ta": {"effective_coordination_number": 4.62, "oxygen_bond_angstrom": 1.919, "share_of_its_oxygens_on_Si": 0.0, "share_of_its_oxygens_on_Hf": 0.64}}, "Si_O_Si_bridges": 48, "oxygens_on_one_Si": 0, "O_O_bonds": 0}, "structure_from_the_learned_potentials": {"cell_angstrom": [10.5, 10.5, 29.0], "elements": "Si Si O O O O O Si O O Si O O O Si O O O Si O O Si Si O O O O Si O O O O Si O Si O Si O Si O O O O O Si O Si Si Si O O Si Si O O O O O O Si O O O O O Si O Si Si O Si O O O O Hf O Hf Hf Hf O O O O O O Hf Hf Hf O O O Hf Hf Hf O O O O O Hf O O O O Hf Hf O O Hf O Hf O O O Hf Hf O O O Hf Hf O O Hf O Hf Hf O Hf O Hf O O O O O O O O O O O O Ta Mg O O O O O Ta Ta O O O O Ta O O O O O Ta Ta O O O Mg", "tags": "0001110101000000110010010001101100011110110111111000000001011011000101102221221221121121121221121121222211112222121212121211112221221111111122221111111111111111111111111", "positions_angstrom": [[7.484, 8.54, 6.027], [7.099, 0.85, 6.015], [1.597, 6.34, 5.684], [5.46, 0.43, 11.699], [5.476, 4.306, 11.997], [8.266, 0.034, 11.337], [4.735, 9.194, 8.693], [1.843, 8.973, 11.454], [6.748, 2.186, 5.149], [0.309, 0.865, 10.857], [2.865, 2.581, 6.152], [6.34, 3.605, 7.259], [8.898, 7.745, 6.073], [1.711, 3.65, 5.715], [1.023, 4.974, 6.326], [5.766, 0.5, 6.915], [2.846, 4.931, 12.271], [8.043, 4.811, 11.757], [5.43, 6.338, 5.79], [4.28, 2.982, 5.512], [7.036, 2.424, 10.96], [6.027, 9.98, 8.165], [9.657, 0.68, 7.845], [9.867, 3.116, 11.235], [5.428, 6.012, 7.405], [2.886, 7.628, 7.641], [1.308, 4.886, 7.928], [3.958, 3.843, 11.69], [1.644, 6.18, 10.177], [9.919, 5.189, 6.134], [6.649, 0.341, 9.367], [0.18, 5.492, 12.209], [6.574, 5.019, 8.042], [10.076, 2.051, 8.64], [5.82, 3.424, 5.718], [1.616, 2.951, 9.945], [6.857, 0.804, 10.889], [3.646, 2.326, 12.27], [1.679, 6.018, 11.803], [6.456, 7.503, 5.361], [3.581, 1.161, 9.956], [9.801, 5.169, 9.765], [7.07, 8.876, 7.575], [2.039, 7.556, 12.345], [6.777, 4.037, 11.068], [6.564, 4.72, 9.615], [9.586, 4.698, 11.296], [3.868, 0.852, 11.542], [9.731, 10.175, 10.649], [3.097, 2.569, 7.751], [2.08, 8.963, 5.555], [1.762, 10.338, 6.386], [2.645, 7.499, 6.037], [8.332, 1.097, 7.035], [2.472, 10.2, 7.829], [7.482, 9.965, 5.215], [10.321, 6.966, 8.085], [2.478, 8.727, 9.995], [4.007, 6.961, 5.347], [0.569, 5.843, 9.01], [2.798, 10.197, 12.048], [2.395, 1.121, 5.631], [9.493, 10.049, 9.031], [3.942, 3.753, 10.054], [0.201, 0.15, 6.715], [9.241, 6.435, 6.964], [7.943, 5.784, 7.655], [0.182, 2.284, 10.131], [3.154, 8.936, 8.563], [0.185, 9.007, 11.3], [3.066, 2.587, 9.339], [5.884, 4.93, 5.063], [5.671, 4.149, 21.921], [5.674, 7.65, 21.914], [8.199, 0.656, 22.115], [0.486, 7.807, 19.827], [8.196, 7.654, 22.112], [4.415, 0.649, 23.498], [5.578, 0.619, 19.784], [9.664, 4.152, 23.51], [2.945, 7.646, 22.105], [6.045, 6.074, 16.18], [2.525, 9.08, 16.341], [0.424, 0.662, 21.917], [1.165, 2.359, 20.378], [7.047, 2.434, 15.903], [4.416, 4.148, 23.504], [6.025, 0.661, 16.485], [2.937, 5.845, 18.292], [5.705, 2.402, 23.878], [3.954, 7.774, 14.405], [0.42, 4.15, 21.927], [9.665, 7.653, 23.499], [3.359, 2.36, 17.893], [0.557, 4.134, 19.701], [3.265, 2.395, 23.933], [4.435, 7.872, 17.923], [9.158, 4.608, 19.431], [0.456, 9.404, 23.861], [6.868, 2.46, 20.261], [1.833, 9.4, 22.394], [0.423, 7.648, 21.916], [2.949, 0.653, 22.108], [3.266, 9.398, 23.919], [0.811, 5.366, 17.481], [0.414, 0.577, 19.761], [8.025, 5.972, 18.425], [6.831, 5.896, 20.208], [8.515, 5.908, 23.932], [9.668, 0.654, 23.502], [5.676, 0.66, 21.919], [1.829, 2.4, 22.407], [5.763, 9.277, 15.824], [5.704, 9.401, 23.866], [2.352, 3.945, 18.743], [7.081, 5.902, 22.403], [2.914, 9.479, 18.382], [8.196, 4.153, 22.124], [2.008, 7.63, 18.517], [3.266, 5.902, 23.93], [5.538, 7.706, 19.762], [7.083, 9.404, 22.402], [1.742, 9.478, 20.228], [4.432, 2.376, 19.637], [8.402, 9.452, 18.747], [4.706, 2.208, 16.362], [4.414, 7.647, 23.494], [1.828, 5.897, 22.406], [8.518, 9.403, 23.93], [5.575, 4.142, 19.714], [0.455, 5.904, 23.878], [7.081, 2.404, 22.409], [6.907, 0.49, 18.21], [9.115, 0.94, 19.089], [1.998, 0.913, 18.307], [1.398, 5.911, 20.246], [4.524, 4.287, 17.708], [9.43, 7.392, 18.691], [6.914, 9.453, 20.28], [4.354, 5.93, 19.761], [8.517, 2.402, 23.938], [5.704, 5.901, 23.87], [0.457, 2.399, 23.881], [2.945, 4.149, 22.121], [0.442, 2.686, 16.212], [8.301, 2.719, 18.822], [0.929, 9.238, 14.294], [4.449, 0.379, 17.89], [4.368, 9.42, 19.94], [8.653, 5.781, 16.478], [6.937, 4.125, 18.118], [2.103, 7.91, 14.883], [10.417, 5.788, 15.971], [10.295, 2.883, 17.912], [0.302, 9.642, 17.972], [8.632, 9.635, 16.496], [0.228, 7.681, 16.025], [5.82, 3.903, 16.207], [6.99, 7.796, 18.364], [9.695, 9.353, 20.289], [0.126, 0.968, 15.582], [10.231, 3.994, 15.113], [4.805, 4.248, 14.742], [4.95, 7.557, 16.086], [10.422, 9.623, 16.143], [2.244, 3.122, 16.093], [1.419, 6.046, 14.555], [3.245, 6.324, 16.305], [2.968, 4.79, 14.969]]}, "structure_after_r2SCAN": {"cell_angstrom": [10.5, 10.5, 29.0], "elements": "Si Si O O O O O Si O O Si O O O Si O O O Si O O Si Si O O O O Si O O O O Si O Si O Si O Si O O O O O Si O Si Si Si O O Si Si O O O O O O Si O O O O O Si O Si Si O Si O O O O Hf O Hf Hf Hf O O O O O O Hf Hf Hf O O O Hf Hf Hf O O O O O Hf O O O O Hf Hf O O Hf O Hf O O O Hf Hf O O O Hf Hf O O Hf O Hf Hf O Hf O Hf O O O O O O O O O O O O Ta Mg O O O O O Ta Ta O O O O Ta O O O O O Ta Ta O O O Mg", "tags": "0001110101000000110010010001101100011110110111111000000001011011000101102221221221121121121221121121222211112222121212121211112221221111111122221111111111111111111111111", "positions_angstrom": [[7.484, 8.54, 6.027], [7.099, 0.85, 6.015], [1.597, 6.34, 5.684], [5.478, 0.425, 11.698], [5.492, 4.315, 11.97], [8.273, 0.029, 11.331], [4.735, 9.194, 8.693], [1.853, 8.979, 11.455], [6.748, 2.186, 5.149], [0.316, 0.856, 10.846], [2.865, 2.581, 6.152], [6.34, 3.605, 7.259], [8.898, 7.745, 6.073], [1.711, 3.65, 5.715], [1.023, 4.974, 6.326], [5.766, 0.5, 6.915], [2.867, 4.925, 12.214], [8.058, 4.804, 11.752], [5.43, 6.338, 5.79], [4.28, 2.982, 5.512], [7.051, 2.42, 10.945], [6.027, 9.98, 8.165], [9.657, 0.68, 7.845], [9.894, 3.114, 11.236], [5.428, 6.012, 7.405], [2.886, 7.628, 7.641], [1.308, 4.886, 7.928], [3.982, 3.842, 11.664], [1.642, 6.184, 10.173], [9.919, 5.189, 6.134], [6.653, 0.34, 9.36], [0.187, 5.501, 12.198], [6.574, 5.019, 8.042], [10.076, 2.051, 8.64], [5.82, 3.424, 5.718], [1.634, 2.934, 9.945], [6.868, 0.801, 10.884], [3.673, 2.328, 12.248], [1.694, 6.016, 11.802], [6.456, 7.503, 5.361], [3.605, 1.151, 9.945], [9.806, 5.157, 9.759], [7.07, 8.876, 7.575], [2.084, 7.554, 12.315], [6.796, 4.033, 11.06], [6.583, 4.716, 9.608], [9.601, 4.692, 11.294], [3.889, 0.85, 11.532], [9.739, 10.168, 10.646], [3.097, 2.569, 7.751], [2.08, 8.963, 5.555], [1.762, 10.338, 6.386], [2.645, 7.499, 6.037], [8.332, 1.097, 7.035], [2.472, 10.2, 7.829], [7.482, 9.965, 5.215], [10.321, 6.966, 8.085], [2.474, 8.737, 9.99], [4.007, 6.961, 5.347], [0.571, 5.842, 9.011], [2.819, 10.201, 12.037], [2.395, 1.121, 5.631], [9.496, 10.048, 9.026], [3.97, 3.743, 10.028], [0.201, 0.15, 6.715], [9.241, 6.435, 6.964], [7.943, 5.784, 7.655], [0.198, 2.279, 10.127], [3.154, 8.936, 8.563], [0.194, 9.001, 11.294], [3.084, 2.576, 9.337], [5.884, 4.93, 5.063], [5.79, 4.22, 21.817], [5.792, 7.721, 21.81], [8.317, 0.727, 22.011], [0.61, 7.878, 19.724], [8.314, 7.725, 22.008], [4.533, 0.72, 23.394], [5.701, 0.682, 19.677], [9.783, 4.223, 23.406], [3.063, 7.717, 22.001], [6.144, 6.148, 16.092], [2.685, 9.131, 16.22], [0.543, 0.733, 21.813], [1.273, 2.423, 20.271], [7.146, 2.496, 15.799], [4.535, 4.218, 23.4], [6.111, 0.728, 16.38], [3.053, 5.909, 18.218], [5.823, 2.472, 23.774], [4.082, 7.806, 14.289], [0.539, 4.221, 21.823], [9.783, 7.724, 23.395], [3.47, 2.433, 17.821], [0.669, 4.198, 19.609], [3.384, 2.466, 23.829], [4.562, 7.957, 17.825], [9.272, 4.651, 19.314], [0.575, 9.475, 23.757], [6.999, 2.523, 20.148], [1.952, 9.471, 22.29], [0.541, 7.719, 21.813], [3.067, 0.724, 22.004], [3.384, 9.468, 23.815], [0.929, 5.387, 17.391], [0.526, 0.641, 19.657], [8.147, 6.033, 18.323], [6.961, 5.957, 20.099], [8.634, 5.979, 23.828], [9.787, 0.725, 23.398], [5.794, 0.731, 21.815], [1.947, 2.471, 22.303], [5.883, 9.351, 15.696], [5.823, 9.472, 23.762], [2.483, 4.013, 18.682], [7.199, 5.973, 22.3], [3.023, 9.546, 18.272], [8.315, 4.224, 22.02], [2.15, 7.694, 18.435], [3.385, 5.974, 23.826], [5.654, 7.778, 19.662], [7.202, 9.475, 22.298], [1.864, 9.556, 20.124], [4.567, 2.447, 19.543], [8.518, 9.5, 18.65], [4.805, 2.285, 16.274], [4.532, 7.718, 23.39], [1.947, 5.968, 22.302], [8.636, 9.474, 23.826], [5.703, 4.211, 19.62], [0.574, 5.975, 23.774], [7.199, 2.475, 22.305], [7.014, 0.53, 18.084], [9.232, 0.983, 18.955], [2.108, 0.99, 18.196], [1.518, 5.977, 20.134], [4.626, 4.366, 17.606], [9.546, 7.442, 18.614], [7.036, 9.522, 20.172], [4.482, 6.0, 19.666], [8.635, 2.473, 23.834], [5.823, 5.972, 23.766], [0.575, 2.47, 23.777], [3.064, 4.22, 22.017], [0.577, 2.691, 16.134], [8.425, 2.774, 18.717], [1.018, 9.196, 14.196], [4.56, 0.456, 17.798], [4.488, 9.49, 19.84], [8.776, 5.834, 16.375], [7.046, 4.19, 18.004], [2.244, 7.908, 14.796], [10.538, 5.799, 15.876], [10.426, 2.919, 17.822], [0.482, 9.664, 17.882], [8.791, 9.612, 16.421], [0.433, 7.674, 16.006], [5.92, 3.962, 16.111], [7.101, 7.849, 18.259], [9.817, 9.42, 20.186], [0.305, 0.961, 15.513], [10.339, 3.987, 15.043], [4.908, 4.32, 14.645], [5.067, 7.64, 15.994], [10.573, 9.619, 16.058], [2.364, 3.192, 16.029], [1.54, 6.04, 14.45], [3.332, 6.418, 16.216], [3.083, 4.824, 14.964]]}, "run_times": ["melt and quench of 2 cells with the learned potential PET-MAD, 64 runs (169 atoms): 2,224 to 4,476 s each on 4 vCPUs (AMD EPYC, Intel Xeon).", "r²SCAN relaxation, 128 runs (169 atoms): 119 to 1,225 s each on 16 vCPUs (AMD EPYC, Intel Xeon).", "HSE06 single point, 4 runs (169 atoms): 440 to 830 s each on 16 vCPUs (AMD EPYC, Intel Xeon)."]}